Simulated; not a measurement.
{"formula": "C13H12O2S2", "space_group": "P2_1", "property": "Bader charges", "method": {"name": "r²SCAN+rVV10, with Bader's analysis of the density", "program": "our DFT code", "known_error": "In our tests on over 100 crystals, our DFT code's and VASP's mean charges of an element differed by 0.01 e in the median, and by about 0.3 e at most, in perchlorates, where our DFT code's match a calculation with all the electrons."}, "notes": ["Sites are numbered by element in the order of the structure's list, and are given only where an element's atoms differ by 0.05 e or more.", "A Bader charge is not an oxidation state: in a salt it's usually smaller, and in an alloy it also counts how the atoms share the space.", "Our own script averages the atoms' charges, and gives any maximum of the density on a bond between two like atoms of a non-metal or metalloid to those atoms.", "The remaining notes are on the crystal's structure and ground state.", "In a crystal of molecules, the gap in r²SCAN+rVV10 was typically 35 to 45% narrower than by G₀W₀ in our tests."], "structure": {"cell": {"a": 7.639, "b": 5.272, "c": 14.466, "beta": 103.98}, "sites": [["C", "2a", 0.0355, 0.0053, 0.2816], ["C", "2a", 0.1252, 0.7792, 0.2492], ["C", "2a", 0.1587, 0.5, 0.7266], ["C", "2a", 0.1616, 0.5093, 0.0286], ["C", "2a", 0.1667, 0.515, 0.9333], ["C", "2a", 0.2314, 0.6488, 0.6659], ["C", "2a", 0.2427, 0.311, 0.0867], ["C", "2a", 0.2547, 0.3231, 0.8954], ["C", "2a", 0.2815, 0.3404, 0.7972], ["C", "2a", 0.2803, 0.9454, 0.5279], ["C", "2a", 0.3271, 0.1159, 0.0489], ["C", "2a", 0.335, 0.1232, 0.9541], ["C", "2a", 0.4611, 0.9171, 0.597], ["H", "2a", 0.0317, 0.6429, 0.2077], ["H", "2a", 0.1987, 0.6807, 0.3134], ["H", "2a", 0.0952, 0.6619, 0.0568], ["H", "2a", 0.1071, 0.674, 0.8894], ["H", "2a", 0.2417, 0.3083, 0.1616], ["H", "2a", 0.2248, 0.8389, 0.2108], ["H", "2a", 0.2547, 0.138, 0.5007], ["H", "2a", 0.2641, 0.8161, 0.4674], ["H", "2a", 0.388, -0.0409, 0.0937], ["H", "2a", 0.4046, -0.0238, 0.9247], ["H", "2a", 0.429, 0.4006, 0.4387], ["H", "2a", 0.4874, 0.0716, 0.6486], ["O", "2a", 0.1298, 0.1814, 0.3226], ["O", "2a", 0.4159, 0.2412, 0.7794], ["S", "2a", 0.1064, 0.8751, 0.5908], ["S", "2a", 0.4562, 0.623, 0.6618]], "relaxed_in": "r²SCAN+rVV10", "starting_structure": "a measured one from the Crystallography Open Database"}, "values": {"mean_charges_e": {"C": 0.08, "H": 0.07, "O": -1.19, "S": 0.26}, "charges_of_unlike_sites_e": {"C1": 0.97, "C2": -0.05, "C3": 0.0, "C4": -0.03, "C5": -0.05, "C6": -0.38, "C7": -0.04, "C8": -0.05, "C9": 0.98, "C10": -0.09, "C11": -0.04, "C12": -0.04, "C13": -0.1, "H1": 0.03, "H2": 0.06, "H3": 0.07, "H4": 0.05, "H5": 0.07, "H6": 0.06, "H7": 0.08, "H8": 0.04, "H9": 0.08, "H10": 0.09, "H11": 0.06, "H12": 0.11}, "mean_basin_volumes_Å3": {"C": 9.8, "H": 6.1, "O": 16.5, "S": 24.4}}, "ground_state": {"method": "r²SCAN+rVV10", "program": "our DFT code", "energy_above_hull_meV_per_atom": 184, "magnetic_order": "none"}, "notes_on_the_results": {"notes": ["The remaining notes are on the crystal's structure and ground state.", "Its volume ends 8% smaller than in the measured structure from which it began. The calculation leaves out thermal and zero-point expansion."]}, "run_times": {"this_property": ["Our DFT code, r²SCAN+rVV10 single point with Bader charges (58 atoms, 72 k-points): 51 s on 16 vCPUs (Intel Xeon)."]}}